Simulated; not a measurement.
{"material": "I4₁md NbAs(001) on Ia-3 AgSbF₆(100)", "family": "metals on semiconductors and insulators", "design": {"substrate": "AgSbF6", "film": "NbAs", "fit": 1}, "method": "One abrupt interface between two stoichiometric slabs in vacuum, at 0 K, with the film strained to the substrate. The bulk runs that line the slabs up are on that build too, but HSE06's edges are from an earlier one, and keep the places that they have there against the middle of r²SCAN+rVV10's gap. Indices are on the axes of each space group's standard setting. Each crystal was relaxed beforehand in r²SCAN+rVV10 in VASP. The learned potential PET-MAD ranked its faces and endings, and with D3 chose the arrangement, and but for magnetic metals and some other magnets set the film's thinning and inner displacements and each slab's far face, which DFT holds as they are. On earlier builds of our DFT code (PAW, 480 eV, dipole correction), r²SCAN+rVV10 first relaxed up to 6 Å on each side of the interface, and the same atoms of each slab alone, for up to three pairs of endings. The reported pair is the one that then had the highest work of separation less the cost of its two cuts, which is the potential's less what the bare slabs gain in DFT. The (001) of NbAs is cut with its metal outermost. Wherever its bare slab's outer plane isn't yet wholly of As, the method starts that slab again with its outer bilayer slid and turned over, so that each Nb lies over an atom of As in the next bilayer, and each As over one of Nb. The film is then joined to the substrate again. PET-MAD, with D3, tries 48 placings of the two relaxed slabs as rigid bodies, and r²SCAN+rVV10 relaxes the best. That cell ends 1.56 J/m² above the first, so the first is reported. In the reported joined cell, NbAs's outer plane is still wholly of Nb. The other bare slab is the search's own, and may not be its lowest. Band edges are those of the unstrained bulk crystals in HSE06, plus any spin–orbit shift, lined up by the atoms' potentials in each slab's middle, and followed to the interface along any field there. The spin–orbit shifts of AgSbF₆ are from r²SCAN in VASP.", "check_against_measurements": {"summary": "The barriers were compared with published measurements on 249 pairs, whatever face was measured and with a pair's two barriers related by its measured gap, and were 0.45 eV off for electrons and 0.53 for holes (root mean square), with the largest misses on wide gaps. Their differences between two substrates under one metal beat predicting none, though for electrons only narrowly without the gaps of over 5 eV, but those between two metals on one substrate didn't: they were 0.44 eV off against 0.38, though 70% of those measured at 0.2 eV or more had the right sign. The works were compared with those of 62 pairs, mostly from liquid drops on ceramics or glass and then raised by 28% (the median by which the solid metals' calculated surface energies exceed their liquids' measured surface tensions), and were 0.76 J/m² too high on average, most of all on nitrides, SiC and diamond, and their differences were worse than predicting none (1.04 against 0.54 J/m²). The dipole is unchecked. Where two metals' barriers were calculated to differ by 0.65 eV or more, the measured difference was typically a third of that, so a ranking of metals is the calculation's, and may not hold in real contacts. The 25 electron barriers that were calculated at 0.6 eV or less, with 1.5 eV or more for holes, were 0.5 eV too low on average. About a fifth of the library was added after this comparison: most of its magnets, ordered alloys and semimetals, every crystal of over 24 atoms, and those with Pr, Nd or a noble gas. Eleven electron barriers with those metals, seven of them Cr's, were then 0.77 eV off, or 0.43 without Cr on BN, which was 2.2 eV too low. Three more were stopped unfinished.", "properties": {"electron barrier": {"bar": "missed, with an error in a change of substrate of 0.63 eV, against a bar of 0.40 and 1.31 for predicting no change", "least_change_taken_as_resolved": "0.65 eV"}, "hole barrier": {"bar": "missed, with an error in a change of substrate of 0.80 eV, against a bar of 0.40 and 1.71 for predicting no change", "least_change_taken_as_resolved": "0.8 eV"}}, "failed": {"a barrier's change between two metals on one substrate": "an error of 0.44 eV, against a bar of 0.40 and 0.38 for predicting no change", "work of separation": "an error in a change of 1.04 J/m², against a bar of 0.45 and 0.54 for predicting no change"}}, "known_limit": "Against measurements of liquid metals on crystals with a gap, this method's works of separation did worse than predicting no change. They are those of ideal, clean faces, and can be many times the measured ones, above all on diamond, SiC and nitrides.", "warnings": ["Only those faces of AgSbF₆ that have small cells were tried, so it may have one of lower energy.", "Nothing tests how far the two crystals would react in time, or whether this interface could be grown. Other faces, endings or oxygen contents can give very different values."], "caution": "Some of these results are doubtful; see the notes after them.", "substrate": {"formula": "AgSbF6", "space_group": "Ia-3", "lattice_lengths_A": [9.587, 9.587, 9.587], "face": "(100)", "cells_in_the_ending": 1, "outer_planes_before_relaxing": "Ag₂, F₄ at 1.0 Å, F₄ at 1.3 Å, F₄ at 1.8 Å (the cut goes through a plane of Ag₄, and leaves it partly filled, with Ag₂)", "on_the_relaxed_bare_face": "each element's outermost atom lies at a depth of 0.0 Å for F, 0.0 Å for Ag and 1.4 Å for Sb", "hse06_gap_eV": 3.34, "r2scan_rvv10_gap_without_spin_orbit_coupling_eV": 2.0, "spin_orbit_coupling_included": true, "bare_ionisation_energy_eV": 8.27, "bare_electron_affinity_eV": 4.94}, "film": {"formula": "NbAs", "space_group": "I4_1md", "lattice_lengths_A": [3.454, 3.454, 11.718], "face": "(001)", "cells_in_the_ending": 1, "outer_planes_before_relaxing": "Nb, As at 1.0 Å, Nb at 2.9 Å", "on_the_relaxed_bare_face": "each element's outermost atom lies at a depth of 0.0 Å for As and 1.0 Å for Nb", "note": "The lattice lengths are the unstrained crystal's, and the bare levels the strained film's.", "bare_work_function_eV": 4.44}, "fit": "8 cells of NbAs(001) on 1 of AgSbF₆(100), with [110] along [001], in 91.9 Å² and 192 atoms; the film is strained by −1.8% and −1.8% in the plane and +2.1% along its normal", "values": {"electron_barrier_eV": 0.16, "hole_barrier_eV": 3.17, "work_of_separation_J_per_m2": 2.18, "shortest_distance_across_A": 2.0, "interface_dipole_eV": -0.66}, "standard_errors": {"electron_barrier_eV": 0.2, "hole_barrier_eV": 0.2, "interface_dipole_eV": 0.2}, "definitions": {"electron_barrier_eV": "The substrate's conduction edge less the Fermi level.", "hole_barrier_eV": "The Fermi level less the substrate's valence edge.", "work_of_separation_J_per_m2": "The energy to part the interface into two relaxed slabs, with the film still strained.", "shortest_distance_across_A": "The shortest distance between an atom of the substrate and one of the film.", "interface_dipole_eV": "How far joining raises the film's levels against the substrate's, from where a common vacuum level puts them.", "standard_errors": "Rough allowances for tied endings, a field in a slab, charge in r²SCAN's bands or a semimetal's gap on the k-mesh. They aren't statistical, and leave out the method's own error."}, "search": ["the learned potential PET-MAD, with D3's dispersion, relaxed 32 placings, and has a work of separation of 4.12 J/m² for this one, against its own bare slabs", "AgSbF₆ ends, before relaxing and in one cell of its face, in Ag₂, F₄ at 1.0 Å, F₄ at 1.3 Å, F₄ at 1.8 Å (the cut goes through a plane of Ag₄, and leaves it partly filled, with Ag₂)", "NbAs ends, before relaxing and in one cell of its face, in Nb, As at 1.0 Å, Nb at 2.9 Å"], "other_endings": [], "bonding": "shortest distance across 2.00 Å (Nb–F, the film's atom first); contacts within 1.17 times their covalent radii and 0.7 Å of both atoms' shortest: Nb–F 20.7 per nm² at 2.00–2.24 Å, Nb–Ag 1.1 per nm² at 2.79 Å", "structure": {"cell_A": [[9.587, 0.0, 0.0], [0.0, 9.587, 0.0], [0.0, 0.0, 43.2]], "symbols": "Ag Ag F F F F F F F F F F F F Sb Sb Sb Sb F F F F F F F F F F F F Ag Ag Ag Ag F F F F F F F F F F F F Sb Sb Sb Sb F F F F F F F F F F F F Ag Ag Ag Ag F F F F F F F F F F F F Sb Sb Sb Sb F F F F F F F F F F F F Ag Ag Ag Ag F F F F F F F F F F F F Sb Sb Sb Sb F F F F F F F F F F F F Ag Ag As Nb As Nb As Nb As Nb As Nb As Nb As Nb As Nb As Nb As Nb As Nb As Nb As Nb As Nb As Nb As Nb As Nb As Nb As Nb As Nb As Nb As Nb As Nb As Nb As Nb As Nb As Nb As Nb As Nb As Nb As Nb As Nb", "substrate_atoms": 128, "positions_from_the_learned_potential_A": [[7.29, 6.81, 6.75], [7.08, 2.76, 6.73], [8.57, 4.52, 6.69], [3.6, 0.52, 6.77], [5.8, 5.05, 6.68], [1.2, 9.05, 6.77], [0.63, 6.43, 7.17], [9.16, 1.59, 6.99], [5.22, 7.99, 6.98], [4.16, 3.14, 7.18], [1.48, 3.79, 7.5], [3.31, 5.79, 7.51], [8.22, 8.74, 7.4], [6.16, 0.84, 7.4], [0.16, 4.93, 8.19], [4.63, 4.65, 8.18], [0.11, 0.15, 8.12], [4.69, 9.43, 8.11], [8.26, 5.94, 8.88], [6.13, 3.64, 8.86], [1.5, 1.18, 8.88], [3.3, 8.4, 8.88], [9.0, 3.46, 9.15], [0.47, 8.28, 9.3], [4.33, 1.3, 9.3], [5.38, 6.12, 9.15], [1.2, 5.43, 9.69], [5.91, 8.8, 9.45], [3.61, 4.16, 9.7], [8.48, 0.79, 9.46], [2.61, 2.21, 10.74], [2.18, 7.37, 10.75], [7.02, 7.06, 10.7], [7.35, 2.51, 10.69], [3.7, 9.0, 11.6], [8.49, 5.38, 11.6], [1.09, 0.59, 11.6], [5.89, 4.21, 11.6], [5.38, 1.44, 11.95], [4.21, 6.24, 11.95], [0.59, 3.35, 11.95], [9.0, 8.15, 11.95], [6.24, 8.49, 12.45], [8.15, 1.09, 12.45], [3.35, 3.7, 12.45], [1.44, 5.89, 12.45], [4.79, 0.0, 13.04], [0.0, 0.0, 13.04], [4.79, 4.79, 13.04], [0.0, 4.79, 13.04], [3.35, 1.09, 13.63], [1.44, 8.49, 13.63], [6.24, 5.89, 13.63], [8.15, 3.7, 13.63], [4.21, 8.15, 14.14], [5.38, 3.35, 14.14], [9.0, 6.24, 14.14], [0.59, 1.44, 14.14], [5.89, 0.59, 14.48], [1.09, 4.21, 14.48], [8.49, 9.0, 14.48], [3.7, 5.38, 14.48], [7.19, 7.19, 15.44], [7.19, 2.4, 15.44], [2.4, 2.4, 15.44], [2.4, 7.19, 15.44], [8.49, 4.21, 16.39], [3.7, 0.59, 16.39], [5.89, 5.38, 16.39], [1.09, 9.0, 16.39], [0.59, 6.24, 16.74], [9.0, 1.44, 16.74], [5.38, 8.15, 16.74], [4.21, 3.35, 16.74], [1.44, 3.7, 17.25], [3.35, 5.89, 17.25], [8.15, 8.49, 17.25], [6.24, 1.09, 17.25], [0.0, 4.79, 17.84], [4.79, 4.79, 17.84], [0.0, 0.0, 17.84], [4.79, 0.0, 17.84], [8.15, 5.89, 18.42], [6.24, 3.7, 18.42], [1.44, 1.09, 18.42], [3.35, 8.49, 18.42], [9.0, 3.35, 18.93], [0.59, 8.15, 18.93], [4.21, 1.44, 18.93], [5.38, 6.24, 18.93], [1.09, 5.38, 19.28], [5.89, 9.0, 19.28], [3.7, 4.21, 19.28], [8.49, 0.59, 19.28], [2.1, 2.63, 19.94], [2.59, 6.97, 20.1], [7.21, 7.13, 20.16], [6.85, 2.16, 20.02], [4.06, 8.38, 21.32], [8.5, 5.03, 21.13], [1.17, 0.44, 22.06], [5.86, 4.37, 21.0], [6.42, 0.43, 21.87], [3.65, 5.56, 22.31], [1.36, 3.75, 21.88], [8.78, 8.48, 21.2], [6.21, 7.5, 22.62], [8.62, 1.99, 21.91], [4.13, 2.81, 22.23], [0.77, 6.32, 22.49], [5.03, 9.02, 22.9], [8.91, 0.16, 22.67], [5.13, 4.4, 22.81], [9.43, 4.61, 22.75], [3.86, 0.89, 25.25], [2.09, 8.9, 24.63], [6.17, 5.48, 25.24], [8.3, 3.15, 25.2], [4.57, 7.47, 24.76], [5.75, 2.45, 24.73], [8.7, 5.64, 25.33], [0.36, 1.26, 24.64], [6.74, 9.53, 24.74], [1.33, 3.42, 25.23], [8.82, 8.16, 25.22], [3.65, 4.06, 24.74], [2.45, 1.85, 23.51], [2.07, 6.39, 24.48], [3.84, 0.87, 36.52], [3.84, 3.26, 35.55], [5.04, 2.07, 33.55], [2.64, 2.07, 32.54], [3.85, 3.26, 30.58], [3.84, 0.87, 29.55], [5.05, 9.21, 27.56], [2.59, 9.23, 26.53], [8.63, 0.87, 36.52], [8.63, 3.26, 35.55], [0.25, 2.07, 33.55], [7.44, 2.07, 32.54], [8.65, 3.26, 30.58], [8.64, 0.87, 29.58], [0.29, 9.34, 27.62], [7.5, 9.22, 26.56], [1.44, 8.06, 36.52], [1.44, 0.87, 35.55], [2.64, 9.26, 33.55], [0.25, 9.26, 32.54], [1.46, 0.86, 30.58], [1.45, 8.06, 29.56], [2.67, 6.89, 27.58], [0.28, 6.92, 26.63], [3.84, 5.66, 36.52], [3.84, 8.06, 35.55], [5.04, 6.86, 33.55], [2.64, 6.86, 32.54], [3.84, 8.06, 30.58], [3.84, 5.67, 29.55], [5.02, 4.38, 27.64], [2.67, 4.56, 26.52], [6.24, 8.06, 36.52], [6.24, 0.87, 35.55], [7.44, 9.26, 33.55], [5.04, 9.26, 32.54], [6.23, 0.87, 30.58], [6.23, 8.07, 29.57], [7.41, 6.88, 27.66], [5.06, 6.74, 26.59], [8.63, 5.66, 36.52], [8.63, 8.06, 35.55], [0.25, 6.86, 33.55], [7.44, 6.86, 32.54], [8.64, 8.06, 30.58], [8.63, 5.66, 29.57], [0.28, 4.48, 27.66], [7.42, 4.43, 26.64], [1.44, 3.26, 36.52], [1.44, 5.66, 35.55], [2.64, 4.46, 33.55], [0.25, 4.46, 32.54], [1.45, 5.66, 30.58], [1.46, 3.25, 29.55], [2.62, 2.06, 27.56], [0.12, 2.1, 26.48], [6.24, 3.26, 36.52], [6.24, 5.66, 35.55], [7.44, 4.46, 33.55], [5.04, 4.46, 32.54], [6.23, 5.67, 30.58], [6.25, 3.26, 29.59], [7.4, 2.01, 27.64], [5.09, 2.08, 26.53]], "relaxed_positions_A": [[7.29, 6.81, 6.75], [7.08, 2.76, 6.73], [8.57, 4.52, 6.69], [3.6, 0.52, 6.77], [5.8, 5.05, 6.68], [1.2, 9.05, 6.77], [0.63, 6.43, 7.17], [9.16, 1.59, 6.99], [5.22, 7.99, 6.98], [4.16, 3.14, 7.18], [1.48, 3.79, 7.5], [3.31, 5.79, 7.51], [8.22, 8.74, 7.4], [6.16, 0.84, 7.4], [0.16, 4.93, 8.19], [4.63, 4.65, 8.18], [0.11, 0.15, 8.12], [4.69, 9.43, 8.11], [8.26, 5.94, 8.88], [6.13, 3.64, 8.86], [1.5, 1.18, 8.88], [3.3, 8.4, 8.88], [9.0, 3.46, 9.15], [0.47, 8.28, 9.3], [4.33, 1.3, 9.3], [5.38, 6.12, 9.15], [1.2, 5.43, 9.69], [5.91, 8.8, 9.45], [3.61, 4.16, 9.7], [8.48, 0.79, 9.46], [2.61, 2.21, 10.74], [2.18, 7.37, 10.75], [7.02, 7.06, 10.7], [7.35, 2.51, 10.69], [3.7, 9.0, 11.6], [8.49, 5.38, 11.6], [1.09, 0.59, 11.6], [5.89, 4.21, 11.6], [5.38, 1.44, 11.95], [4.21, 6.24, 11.95], [0.59, 3.35, 11.95], [9.0, 8.15, 11.95], [6.24, 8.49, 12.45], [8.15, 1.09, 12.45], [3.35, 3.7, 12.45], [1.44, 5.89, 12.45], [4.79, 0.0, 13.04], [0.0, 0.0, 13.04], [4.79, 4.79, 13.04], [0.0, 4.79, 13.04], [3.35, 1.09, 13.63], [1.44, 8.49, 13.63], [6.24, 5.89, 13.63], [8.15, 3.7, 13.63], [4.21, 8.15, 14.14], [5.38, 3.35, 14.14], [9.0, 6.24, 14.14], [0.59, 1.44, 14.14], [5.89, 0.59, 14.48], [1.09, 4.21, 14.48], [8.49, 9.0, 14.48], [3.7, 5.38, 14.48], [7.19, 7.19, 15.44], [7.19, 2.4, 15.44], [2.4, 2.4, 15.44], [2.4, 7.19, 15.44], [8.49, 4.21, 16.39], [3.7, 0.59, 16.39], [5.89, 5.38, 16.39], [1.09, 9.0, 16.39], [0.59, 6.24, 16.74], [9.0, 1.44, 16.74], [5.38, 8.15, 16.74], [4.21, 3.35, 16.74], [1.44, 3.7, 17.25], [3.35, 5.89, 17.25], [8.15, 8.49, 17.25], [6.24, 1.09, 17.25], [0.0, 4.79, 17.84], [4.79, 4.79, 17.84], [0.0, 0.0, 17.84], [4.79, 0.0, 17.84], [8.15, 5.89, 18.42], [6.24, 3.7, 18.42], [1.44, 1.09, 18.42], [3.35, 8.49, 18.42], [9.0, 3.35, 18.93], [0.59, 8.15, 18.93], [4.21, 1.44, 18.93], [5.38, 6.24, 18.93], [1.09, 5.38, 19.28], [5.89, 9.0, 19.28], [3.7, 4.21, 19.28], [8.49, 0.59, 19.28], [2.17, 2.51, 20.13], [2.49, 7.08, 20.22], [7.13, 6.91, 20.41], [6.88, 2.2, 20.13], [4.14, 8.25, 21.34], [8.52, 5.17, 21.56], [1.2, 0.42, 21.91], [5.91, 4.42, 20.99], [6.48, 0.4, 21.87], [3.93, 5.34, 22.69], [1.49, 3.81, 21.92], [8.74, 8.46, 21.16], [6.25, 7.48, 22.66], [8.66, 1.91, 21.77], [4.29, 2.68, 22.16], [1.09, 6.53, 22.11], [5.07, 9.01, 22.93], [8.95, 0.15, 22.61], [5.43, 4.13, 22.87], [9.86, 4.95, 23.0], [3.73, 0.95, 25.16], [2.1, 8.83, 24.53], [6.04, 5.49, 25.11], [8.3, 3.21, 25.09], [4.49, 7.52, 24.67], [5.9, 2.09, 24.59], [8.58, 5.74, 25.28], [0.38, 1.25, 24.6], [6.66, 9.22, 24.63], [1.38, 3.41, 25.2], [8.9, 8.25, 25.12], [3.93, 3.61, 25.01], [2.41, 1.89, 23.42], [2.21, 6.4, 24.47], [3.81, 0.91, 36.51], [3.81, 3.31, 35.54], [5.01, 2.11, 33.54], [2.61, 2.12, 32.53], [3.81, 3.3, 30.54], [3.82, 0.91, 29.49], [5.03, 9.27, 27.46], [2.56, 9.25, 26.44], [8.6, 0.91, 36.51], [8.6, 3.31, 35.54], [0.22, 2.11, 33.54], [7.41, 2.12, 32.53], [8.61, 3.32, 30.54], [8.6, 0.93, 29.53], [0.26, 9.37, 27.57], [7.51, 9.28, 26.45], [1.41, 8.1, 36.51], [1.41, 0.91, 35.54], [2.61, 9.3, 33.54], [0.22, 9.31, 32.53], [1.42, 0.91, 30.54], [1.42, 8.11, 29.52], [2.63, 6.92, 27.54], [0.25, 6.98, 26.54], [3.81, 5.71, 36.51], [3.81, 8.1, 35.54], [5.01, 6.91, 33.54], [2.61, 6.91, 32.53], [3.81, 8.11, 30.54], [3.8, 5.71, 29.55], [5.0, 4.46, 27.65], [2.66, 4.55, 26.51], [6.2, 8.1, 36.51], [6.21, 0.91, 35.54], [7.41, 9.3, 33.54], [5.01, 9.31, 32.53], [6.21, 0.91, 30.54], [6.19, 8.12, 29.5], [7.37, 6.94, 27.58], [5.0, 6.75, 26.51], [8.6, 5.71, 36.51], [8.6, 8.1, 35.54], [0.22, 6.91, 33.54], [7.41, 6.91, 32.53], [8.6, 8.11, 30.53], [8.6, 5.72, 29.51], [0.23, 4.54, 27.6], [7.35, 4.47, 26.54], [1.41, 3.31, 36.51], [1.41, 5.71, 35.54], [2.61, 4.51, 33.54], [0.22, 4.51, 32.53], [1.4, 5.72, 30.54], [1.42, 3.31, 29.5], [2.56, 2.06, 27.54], [0.06, 2.15, 26.42], [6.2, 3.31, 36.51], [6.21, 5.71, 35.54], [7.41, 4.51, 33.54], [5.01, 4.51, 32.53], [6.2, 5.71, 30.54], [6.22, 3.29, 29.55], [7.33, 2.05, 27.55], [5.02, 2.22, 26.39]], "largest_force_eV_per_A": 0.052}, "notes_on_the_results": {"warnings": ["AgSbF₆'s bare levels, and so the dipole, are those of its partly filled plane, and may be far from a real surface's. So may the line-up, where the crystals hardly bond.", "The Fermi level has reached r²SCAN's own conduction band, whose carriers hold it back, so the barriers are less sure. The edges are read just behind the relaxed atoms.", "The joined cell has rearranged, moving an atom of F in AgSbF₆ by 2.0 Å, and another search could end elsewhere.", "The crystals have begun to react or mix, and the values include that. These atoms have lost at least half of their shortest bonds to their own crystal, and are bonded to the other: 10 F of AgSbF₆ (from Sb to Nb).", "Alone, the slab of NbAs has rearranged, moving an atom of Nb by 2.1 Å. Its bare levels are that slab's, and the work is measured against it.", "AgSbF₆ relaxed to a volume 6% under that of the measured structure from which it started.", "The new slab is one more start, and not a search of the face's reconstructions, and the second joined cell is one more placing. A lower joined cell would have a higher work, and could have another line-up and dipole. The comparison with measurements had each search's own bare slabs and joined cell, so it doesn't test a work that is found this way."]}, "run_times": ["structure search with the learned potential PET-MAD and D3 (192 atoms): 1,032 s on 16 vCPUs (AMD EPYC).", "r²SCAN+rVV10 potentials and edges of a bulk crystal in our DFT code (32 atoms): 9 s on 16 vCPUs (AMD EPYC).", "HSE06 band edges of a bulk crystal in our DFT code (32 atoms): 10 s on 60 vCPUs (AMD EPYC).", "r²SCAN+rVV10 relaxation of a slab in our DFT code, 3 runs (64 to 192 atoms): 189 to 1,118 s each on 16 vCPUs (Intel Xeon).", "r²SCAN+rVV10 single point of a slab in our DFT code (192 atoms): 323 s on 60 vCPUs (Intel Xeon).", "r²SCAN+rVV10 single point of a slab in our DFT code, 2 runs (64 to 128 atoms): 107 to 229 s each on 16 vCPUs (Intel Xeon).", "r²SCAN+rVV10 single point of a slab in our DFT code, 2 runs (192 atoms): 217 to 321 s each on 32 vCPUs (AMD EPYC).", "r²SCAN+rVV10 single point of a slab in our DFT code, 3 runs (64 to 128 atoms): 28 to 275 s each on 16 vCPUs (AMD EPYC).", "potentials and band edges of a bulk crystal in our DFT code, in r²SCAN+rVV10 (32 atoms): 6 s on 16 vCPUs (AMD EPYC).", "r²SCAN+rVV10 relaxation of a slab in our DFT code (64 atoms): 167 s on 8 vCPUs (AMD EPYC).", "search of a film's placings with the learned potential PET-MAD and D3 (192 atoms): 70 s on 16 vCPUs (AMD EPYC).", "r²SCAN+rVV10 relaxation of a slab in our DFT code (192 atoms): 279 s on 32 vCPUs (AMD EPYC).", "HSE06 band edges of AgSbF₆, at listed points and over the zone, in our DFT code (32 atoms): 19 s on 16 vCPUs (AMD EPYC)."]}